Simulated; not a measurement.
{"step": "Ti(N(CH3)2)2Cl2* → Ti(N(CH3)2)2Cl* + Cl*", "covered_by": "Ti*, 24 in the cell, or 17.6 a nm²", "face": "C54-TiSi₂(111)", "about": "Part of a network of reactions for the thermal atomic layer deposition of TiSi2 on itself. The slab was cut from the crystal at rev-vdW-DF2's lattice (a = 4.805, b = 8.267, c = 8.541 Å), and is 6.9 Å thick, with its lowest 42% of atoms held and Si outermost. In rev-vdW-DF2 it had the lowest surface energy of 26 endings of 9 low-index faces that aren't polar, each in its smallest cell, at chemical potentials midway between those of the film's equilibria with its two neighbouring solids. In rev-vdW-DF2's tests of this slab with Cl, CO and an adatom, a finer k-mesh than the energies' moved an energy of adsorption by up to 0.01 eV (1.1%), a wider cell (where the site was the same) by 0.006 eV (0.5%), and more held layers by 0.04 eV (3.5%), where the percentages are of those energies' mean size. The film is taken to be this form of the crystal, though it may grow in another, or be amorphous.", "method": "Plane-wave PAW DFT in our DFT code. rev-vdW-DF2 made the structures and vibrations, from starts that learned potentials proposed, and r²SCAN+rVV10, optB88-vdW and RPBE are single points on those structures. optB88-vdW is close kin to rev-vdW-DF2, so their agreement shows little. RPBE has no dispersion, so it binds large fragments too weakly, to the slab and to each other. A star marks what is adsorbed. Energies are electronic, with no zero-point energy unless they say so. PET-MAD ran with D3 dispersion. The slab is Ti24Si48, with its lowest 30 atoms held, in a cell of 1.36 nm² by 27.5 Å, with a dipole correction. Its k-mesh is 2×2 shifted for structures and 3×3 for energies, which are extrapolated from a Gaussian smearing of 0.2 eV. Each energy had a search for lower electronic states. rev-vdW-DF2's also tested for a magnet, and the other methods have spin only where it found one. In a bond or a structure the slab's atoms are marked (s) and the layer's (l), and z is from the slab's highest atom under the layer alone. Atoms count as bonded within 1.22 times the sum of their covalent radii plus 0.1 Å, and hollows of different stacking aren't told apart. Wavenumbers are with the slab held still, so by the reduced mass the stretch of a bond to one of its atoms is too low, by up to about half where that atom is much the lighter. The layer is held still too, so the stretch of a heavy atom's bond to one of its light atoms can be several times too low. The layer serves as the surface. Its atoms stay near their places in the lowest arrangement found in which all touch the slab, and none of the slab's moves by over about 1.8 Å. Each energy is taken against that layer alone. Whatever the equation names is added to the whole layer. Whether such a layer would form, or last at a process's temperature, isn't tested here. Each reactant and product is at its lowest found, in a cell of its own with the whole layer.", "the_layer_alone_in_rev-vdW-DF2": {"copies_by_their_bonds": {"Ti to 2 Si": 6, "Ti to 1 Si": 6, "Ti to 4 Si and 2 Ti": 6, "Ti to 3 Si and 1 Ti": 6}, "contacts_of_bonding_length_between_copies": {"Ti–Ti": 78}, "it_rebuilds_the_face": "It moves atoms of the slab by up to about 0.9 Å."}, "search": "The learned potential PET-MAD began 18 scans and 40 guesses with the bonds half made, and refined the lowest. DFT tried 3 of its lowest paths, and a lower one may exist. Moves between sites are taken to be faster than the step.", "known_errors": ["Against 15 barriers of small molecules on Ru, Rh, Ir and NiAl, derived from measurements (three are those of functionals that match molecular beams, one of them RPBE), the mean absolute error was 0.41 eV (46% of the mean size) in rev-vdW-DF2, 0.50 (55%) in r²SCAN+rVV10, 0.35 (39%) in optB88-vdW and 0.16 (18%) in RPBE. On average rev-vdW-DF2 put the 7 from the gas 0.56 eV (77%) too low, the 5 splittings on the surface 0.29 eV (31%) too low and the 3 recombinations 0.28 eV (22%) too high. In rev-vdW-DF2, 29 differences between them of over 0.2 eV (0.87 on average) were 58% off, and 86% had the right sign. So rev-vdW-DF2 missed our pass mark (0.2 eV and 25%, with differences under 50% off and 85% right in sign). RPBE met it. Trends between faces are barely tested. No measured case had a halogen, a precursor or a large ligand, or was on Mo or a silicide.", "In all 26 whole reactions that were checked against tabulated enthalpies (of metal halides, carbonyls and RuO₄), all four methods put the way from the gaseous precursor to the film too far uphill, by a mean 1.6 to 1.9 eV a molecule (47% to 57% of the mean size). Their spread doesn't show this error, and how it's shared among the steps is unknown.", "That check is of clean faces. Among spectators only two values were checked, water's binding among O on Ru and CO's barrier to burning among O on Rh (with 0.44 of a layer, against the measured 0.5), and the mean absolute error was 0.18 eV (20% of the mean size) in rev-vdW-DF2, 0.33 (37%) in r²SCAN+rVV10, 0.18 (21%) in optB88-vdW and 0.27 (30%) in RPBE. These are too few for a pass.", "A lower arrangement may exist. A fragment that is no step's reactant has seldom had such a start.", "Of 161 random states and tops on covered faces, a search twice as long from another seed found one lower by over 0.1 eV for 29 (18%), by 1.12 eV at most, and only a higher one for 25. It found one for 1 of the 2 that had none.", "In 14 random cases with no spin in the narrower cells, VASP's r²SCAN+rVV10 gave the saddles' heights over their two ends within 0.008 eV of this program's on average (1.0% of their mean size), and 0.04 eV at worst."], "outcome": "The top is a saddle that was converged on DFT's forces, with a negative curvature along its mode. DFT relaxations from its two sides gave the structures before and after it. Those could stop at 0.05 eV/Å, so either may be a shelf and no true minimum.", "top_above_the_reactants_eV": {"covered": {"rev-vdW-DF2": 0.22, "r²SCAN+rVV10": 0.2, "optB88-vdW": 0.21, "RPBE": 0.11, "range": "0.11 eV, 59% of their mean size (0.02 eV without RPBE)"}, "clean": {"rev-vdW-DF2": 0.85, "r²SCAN+rVV10": 0.95, "optB88-vdW": 0.89, "RPBE": 0.91}}, "top_above_the_free_molecule_eV": {"covered": {"rev-vdW-DF2": -4.4, "r²SCAN+rVV10": -4.61, "optB88-vdW": -4.48, "RPBE": -2.16, "range": "2.45 eV, 63% of their mean size (0.21 eV without RPBE)", "signs": "agree"}, "clean": {"rev-vdW-DF2": -0.88, "r²SCAN+rVV10": -0.89, "optB88-vdW": -0.94, "RPBE": 1.08}}, "rise_of_the_top_from_the_clean_face_eV": {"rev-vdW-DF2": -3.52, "r²SCAN+rVV10": -3.72, "optB88-vdW": -3.54, "RPBE": -3.24, "range": "0.48 eV, 14% of their mean size (0.20 eV without RPBE)", "signs": "agree"}, "rates": {"about": "By transition-state theory, at kT/h over the highest in free energy of the top and the two sides, with no tunnelling, diffusion or count of equivalent paths. Where two fragments meet, a constant is per site, and is to be multiplied by both coverages. The adsorbate's atoms vibrate harmonically on a rigid slab, with imaginary modes and those under 50 cm⁻¹ raised to that, which understates the entropy of what is loosely bound. They leave out the layer's own vibrations and the entropy of its arrangements. The products apart have no energy here, so no rise to them is counted.", "°C": [200, 300, 400], "forward": {"rev-vdW-DF2_zero_point_change_to_the_top_eV": -0.01, "rev-vdW-DF2_prefactor_over_the_top_at_300_°C_per_s": "1.7e+13", "log10_rate_constant_per_s": {"rev-vdW-DF2": [11.0, 11.5, 11.8], "r²SCAN+rVV10": [11.2, 11.6, 11.9], "optB88-vdW": [11.1, 11.5, 11.8], "RPBE": [12.1, 12.4, 12.5], "range": [1.1, 0.9, 0.7], "range_without_RPBE": [0.2, 0.1, 0.1]}}, "from_the_gas": {"about": "Of an ideal gas that is trapped at every collision, and then either leaves or takes this step, on 15 sites a nm².", "collisions_per_site_and_s_at_10_Pa": [5600.0, 5100.0, 4700.0], "log10_chance_per_collision": {"rev-vdW-DF2": [0.0, 0.0, 0.0], "r²SCAN+rVV10": [0.0, 0.0, 0.0], "optB88-vdW": [0.0, 0.0, 0.0], "RPBE": [0.0, 0.0, 0.0], "range": [0.0, 0.0, 0.0], "range_without_RPBE": [0.0, 0.0, 0.0]}}}, "in_rev-vdW-DF2": {"apart": {"Ti(N(CH3)2)2Cl2*": "Ti to 5 Ti; N to 1 Ti (×2); C to 1 Ti (×2); H to 1 Ti (×2); Cl to 2 Ti (×2)", "Cl*": "Cl to 2 Ti"}, "along_the_path": {"before": {"eV_against_the_top_on_the_structures_mesh": -0.16, "parting_Ti1–Cl20_Å": 2.51, "bonded": "Ti to 4 Ti; N to 1 Ti (×2); C to 1 Ti; Cl to 2 Ti (×2)"}, "top": {"eV_against_the_top_on_the_structures_mesh": 0.0, "parting_Ti1–Cl20_Å": 2.86, "bonded": "Ti to 4 Ti; N to 1 Ti (×2); C to 1 Ti; H to 1 Ti; Cl to 2 Ti (×2)"}, "after": {"eV_against_the_top_on_the_structures_mesh": -0.15, "parting_Ti1–Cl20_Å": 3.54, "bonded": "Ti to 4 Ti; N to 1 Ti (×2); C to 1 Ti; H to 1 Ti; Cl to 4 Ti; Cl to 2 Ti"}}, "at_the_top": {"bonds_to_the_slab_Å": {"Ti1–Ti(l)": [2.71, 2.85, 2.97, 2.99], "N6–Ti(l)": [2.08], "N15–Ti(l)": [2.17], "C16–Ti(l)": [2.43], "H18–Ti(l)": [2.1], "Cl20–Ti(l)": [2.5, 2.63], "Cl21–Ti(l)": [2.52, 2.57]}, "own_bonds_Å": {"Ti1–N6": 2.22, "C2–N6": 1.48, "N6–C7": 1.47, "Ti1–N15": 2.12, "C11–N15": 1.47, "N15–C16": 1.46, "Ti1–Cl20": 2.86, "Ti1–Cl21": 2.56}, "bader_charge_e": "not given, as its basins were doubtful", "work_function_eV": {"the_layer_alone": 3.52, "with_it": 3.12}, "moment_of_the_cell_μB": {"the_layer_alone": 4.54, "with_it": 0.99}, "wavenumbers_cm-1": "66i 61 66 89 92 102 124 136 150 161 166 169 182 185 203 213 238 244 260 266 292 303 308 330 376 479 498 875 881 1016 1029 1049 1059 1079 1080 1104 1114 1185 1188 1361 1373 1390 1397 1407 1415 1431 1433 1438 1446 1450 1514 2575 2848 2864 2876 2879 2901 2920 2922 2926 2941 3021 3022", "structure_Å": "Ti1 0.00 0.00 3.67; C2 -0.56 -2.56 5.50; H3 -1.59 -2.66 5.11; H4 -0.23 -3.56 5.83; H5 -0.59 -1.91 6.39; N6 0.36 -2.04 4.47; C7 1.72 -2.32 4.93; H8 1.93 -1.82 5.90; H9 2.47 -1.97 4.20; H10 1.88 -3.40 5.08; C11 1.27 1.85 5.66; H12 0.20 2.07 5.63; H13 1.50 1.37 6.63; H14 1.82 2.81 5.63; N15 1.67 0.97 4.55; C16 3.08 0.60 4.76; H17 3.22 -0.17 5.52; H18 3.55 0.15 3.84; H19 3.69 1.49 5.04; Cl20 -1.35 2.52 3.72; Cl21 -2.48 -0.52 4.04; Ti(l) -0.15 2.12 1.57; Ti(l) -0.11 -2.61 2.52; Ti(l) 2.40 1.34 2.54; Ti(l) 0.79 -0.37 1.11; Ti(l) -3.28 1.26 2.44; Ti(l) -2.90 -1.61 1.74"}}, "doubts": ["Some of these results are doubtful; see the notes after them."], "notes_on_the_results": {"doubts": ["Ti(N(CH3)2)2Cl2* had the program's warning on its electronic state: changed order.", "In rev-vdW-DF2 1 of 5 starts of Ti(N(CH3)2)2Cl2* didn't stay as they were. The lowest of those became Ti(N(CH3)2)2Cl* + Cl*, 0.04 eV above the given state, which may be short-lived.", "On PET-MAD 53 of 112 starts of Ti(N(CH3)2)2Cl2* broke up, so it may split as it lands. Its state is only the lowest that stayed whole.", "Cl* had the program's warning on its electronic state: changed order.", "The top had the program's warning on its electronic state: changed order."]}, "run_times": ["a search for a fragment's layers with the learned potential PET-MAD (104 atoms): 3,936 s on 16 vCPUs (AMD EPYC).", "anneals by molecular dynamics, and relaxations with a learned potential, and not DFT (96 atoms): 111 s on one shared H100.", "relaxations with a learned potential, and not DFT (96 atoms): 1 s on one shared H100.", "rev-vdW-DF2 relaxation of a slab in our DFT code, 5 runs (96 atoms): 233 to 428 s each on 16 vCPUs (AMD EPYC, Intel Xeon).", "rev-vdW-DF2 single point on a slab in our DFT code, with a search for lower electronic states, 3 runs (96 atoms): 186 to 1,286 s each on 16 vCPUs (AMD EPYC).", "a search for a fragment's poses with the learned potential PET-MAD (117 atoms): 2,937 s on 16 vCPUs (Intel Xeon).", "a search for a step's saddles with the learned potential PET-MAD (117 atoms): 985 s on 16 vCPUs (Intel Xeon).", "rev-vdW-DF2 search for a saddle and its ends in our DFT code, with the learned potential PET-MAD choosing the steps (117 atoms): 4,412 s on 16 vCPUs (AMD EPYC).", "r²SCAN+rVV10 single point on a slab in our DFT code, with a search for lower electronic states (96 atoms): 538 s on 16 vCPUs (AMD EPYC).", "optB88-vdW single point on a slab in our DFT code, with a search for lower electronic states (96 atoms): 367 s on 16 vCPUs (AMD EPYC).", "RPBE single point on a slab in our DFT code, with a search for lower electronic states (96 atoms): 251 s on 16 vCPUs (AMD EPYC).", "rev-vdW-DF2 single point on a slab in our DFT code, with a search for lower electronic states (117 atoms): 1,208 s on 32 vCPUs (AMD EPYC).", "r²SCAN+rVV10 single point on a slab in our DFT code, with a search for lower electronic states (117 atoms): 755 s on 32 vCPUs (AMD EPYC).", "optB88-vdW single point on a slab in our DFT code, with a search for lower electronic states (117 atoms): 231 s on 32 vCPUs (AMD EPYC).", "RPBE single point on a slab in our DFT code, with a search for lower electronic states (117 atoms): 259 s on 32 vCPUs (AMD EPYC).", "rev-vdW-DF2 force constants of an adsorbate by finite differences in our DFT code, 4 runs (117 atoms): 1,135 to 3,221 s each on 16 vCPUs (AMD EPYC, Intel Xeon)."]}